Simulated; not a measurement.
{"formula": "HfZr2N", "space_group": "Cmc2_1", "property": "relaxed structure and formation energy", "method": {"name": "r²SCAN", "program": "dft", "known_error": "On compounds other than oxides and halides in our tests, it missed measured formation enthalpies by 0.06 eV per atom and volumes by 1.6% on average. Its competing phases and elements may have used any of our builds. Put on one zero, their energies agreed within 0.13 meV per atom in nine of ten, but about one magnetic run in fifty ended in another state."}, "notes": ["A learned potential took the relaxation's first steps, and DFT finished it. No distortion of lower symmetry was looked for, except any that an order of spins or orbitals brings, so the crystal may be unstable against one.", "The values with spin–orbit coupling rest on a further run, with no atom moved. All the others leave it out.", "The hull is built from a list of measured and predicted phases of these elements, in the same method. Most of those were relaxed by a learned potential and then loosely by DFT, which in a few left the potential's cell as it was.", "In our tests the cohesive energies of 22 transition metals missed by 0.4 eV per atom on average, and a compound carries its elements' errors in proportion.", "The states at the Fermi level are averaged over about 0.1 eV.", "A label such as Zr1 counts that element's sites, in the structure's order.", "The formation energy is relative to hcp Hf, ω-Zr (lower in r²SCAN than its usual form) and N₂ molecules.", "Our list of phases has no other structure of this formula, so none was compared."], "values": {"formation_energy_eV_per_atom": -1.029, "energy_above_hull_meV_per_atom": 16, "cohesive_energy_eV_per_atom": 6.66, "band_gap_eV": 0.0, "states_at_fermi_level_per_eV_per_atom": 0.61, "unenhanced_sommerfeld_coefficient_mJ_per_K2_per_mol_of_atoms": 1.43, "density_g_per_cm3": 8.69, "volume_Å3_per_atom": 17.9, "magnetic_order": "none", "formation_energy_with_spin_orbit_eV_per_atom": -1.03, "band_gap_with_spin_orbit_eV": 0.0, "states_at_fermi_level_with_spin_orbit_per_eV_per_atom": 0.6, "dimensions_of_bonding": 3, "is_polar": true, "nearest_neighbours_Å": {"Hf–N": 2.2, "Zr–N": 2.28}, "neighbours": {"Hf": "2 N at 2.20 Å (95° apart), 10 Zr at 3.10 to 3.35 Å and 2 Hf at 3.24 Å", "Zr1": "3 N (2 at 2.28 and 1 at 2.31 Å), 4 Hf (1 at 3.10, 2 at 3.21 and 1 at 3.28 Å) and 8 Zr (4 at 3.20, 2 at 3.23 and 2 at 3.24 Å)", "Zr2": "1 N at 2.30 Å, 6 Hf (4 at 3.21 and 2 at 3.35 Å) and 6 Zr (2 at 3.23, 2 at 3.24 and 2 at 3.27 Å)", "N": "2 Hf at 2.20 Å and 4 Zr (2 at 2.28, 1 at 2.30 and 1 at 2.31 Å) [NHf₂Zr₄ octahedron, angles 87 to 95°]"}, "lowest_mixture_of_other_formulas": [{"formula": "Zr2N", "space_group": "P4_2/mnm", "share_of_atoms": 0.562, "formation_energy_eV_per_atom": -1.38, "structure_is_from": "the Materials Project"}, {"formula": "Hf3N", "space_group": "P6_322", "share_of_atoms": 0.25, "formation_energy_eV_per_atom": -1.051, "structure_is_from": "Alexandria"}, {"formula": "HfZr2", "space_group": "P6/mmm", "share_of_atoms": 0.188, "formation_energy_eV_per_atom": -0.03, "structure_is_from": "OQMD"}], "energy_above_that_mixture_meV_per_atom": 16}, "structure": {"cell": {"a": 3.236, "b": 17.011, "c": 5.204}, "sites": [["Hf", "4a", 0, 0.1144, 0], ["Zr", "4a", 0, 0.2226, 0.4789], ["Zr", "4a", 0, 0.4418, -0.0003], ["N", "4a", 0, 0.3344, 0.7323]], "relaxed_in": "r²SCAN", "before_relaxation": {"source": "a calculated one from the Alexandria database", "space_group": "Cmc2_1", "cell": {"a": 3.241, "b": 17.048, "c": 5.222}, "sites": [["Hf", "4a", 0, 0.1143, 0], ["Zr", "4a", 0, 0.222, 0.4806], ["Zr", "4a", 0, 0.4426, 0.0003], ["N", "4a", 0, 0.3346, 0.7315]]}}, "notes_on_the_results": {"notes": ["Through its 3 N, Zr1 shares corners with 9 Zr (Zr–N–Zr 88 to 177°). Through its 1 N, Zr2 shares corners with 3 Zr (Zr–N–Zr 90 to 177°). That count leaves out Hf.", "The relaxed crystal is itself among the listed phases, one from Alexandria.", "No lower state came from starting with parallel or opposed spins."]}, "run_times": {"relaxation_and_ground_state": ["The learned potential PET-MAD, first guess at the structure, which DFT may not use (8 atoms): 14 s on 4 vCPUs (AMD EPYC).", "r²SCAN single point, 6 runs (8 atoms): from 11 s (288 k-points, light settings) to 36 s (288 k-points, spin-polarised, light settings) on 4 vCPUs, summing to 2.3 min.", "r²SCAN single point (8 atoms, 288 k-points, spin-polarised, light settings): 3 s on one H100 GPU.", "r²SCAN single point, 4 runs (spin-polarised, light settings): from 9 s (8 atoms, 288 k-points) to 61 s (16 atoms, 144 k-points) on 16 vCPUs, summing to 2.4 min.", "r²SCAN relaxation (8 atoms, 288 k-points, 6 steps): 9 s on 16 vCPUs (AMD EPYC).", "r²SCAN single point with band energies (8 atoms, 336 k-points, bands at 281 k-points): 32 s on 4 vCPUs (AMD EPYC 9R45).", "r²SCAN single point with density of states (8 atoms, 120 k-points, 960-point k-mesh for the density of states): 17 s on 4 vCPUs (AMD EPYC 9R45).", "r²SCAN+SOC single point with density of states (8 atoms, 120 k-points, 960-point k-mesh for the density of states): 59 s on 16 vCPUs (AMD EPYC).", "Together these used 70 vCPU-minutes and 3 s of an H100."]}}